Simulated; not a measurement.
{"formula": "(O2)Bi2F7", "space_group": "C2/m", "property": "magnetic ground state among collinear orders", "method": {"name": "r²SCAN+rVV10", "program": "dft", "known_error": "On oxides and halides that come out as metals without a U in our tests, it told rightly whether a magnet has a net moment or is an antiferromagnet in 25 of 44, and gave moments to 32 of 38 that have no magnetic order. Its competing phases and elements may have used any of our builds. Put on one zero, their energies agreed within 0.13 meV per atom in nine of ten, but about one magnetic run in fifty ended in another state."}, "notes": ["The moments are spins alone, and a site's is that within a sphere whose radius is about 0.4 of its atom's shortest bond.", "A label such as F3 counts that element's sites, in the structure's order.", "The values with spin–orbit coupling rest on a further run, with no atom moved and the spins started along c. All the others leave it out.", "r²SCAN+rVV10 can give a metal moments that are too large, or that the real one lacks, and can choose the wrong order."], "caution": "Some of these results are doubtful; see the notes after them.", "structure": {"cell": {"a": 8.288, "b": 7.405, "c": 9.539, "beta": 126.69}, "sites": [["Bi", "4i", 0.279, 0, 0.5059], ["O", "4g", 0, 0.08, 0], ["F", "2c", 0, 0, 0.5], ["F", "4i", 0.3835, 0, 0.3378], ["F", "8j", 0.1274, 0.2428, 0.3311]], "relaxed_in": "r²SCAN+rVV10", "starting_structure": "a calculated one from the Alexandria database"}, "values": {"magnetic_order": "antiferromagnetic", "kind_of_order_is_decided_in_this_method": false, "net_moment_μB_per_formula_unit": 0.0, "site_moments_μB": {"O": [0.5, -0.5], "F3": [0.03, -0.03]}, "with_spin_orbit": {"sizes_of_spin_moments_μB": {"O": 0.5}}, "without_it_on_the_same_k_points": {"sizes_of_spin_moments_μB": {"O": 0.5}}, "list_of_orders": [{"order": "the ground state's order (spins opposed in all of the O–O pairs at 4.85 Å and all at 8.08 Å)", "energy_meV_per_magnetic_atom": -1.8}, {"order": "spins opposed in all of the O–O pairs at 4.85 Å and none at 8.08 Å", "energy_meV_per_magnetic_atom": -1.0}, {"order": "spins opposed in none of the O–O pairs at 4.85 Å and all at 8.08 Å", "energy_meV_per_magnetic_atom": -0.5}, {"order": "spins opposed in half of the O–O pairs at 4.85 Å and none at 8.08 Å", "energy_meV_per_magnetic_atom": -0.5}, {"order": "parallel spins", "energy_meV_per_magnetic_atom": 0}]}, "ground_state": {"method": "r²SCAN+rVV10", "program": "dft", "energy_above_hull_meV_per_atom": 144}, "notes_on_the_results": {"notes": ["By their coarse meshes of k-points, the list's energies can be several meV off.", "The crystal's relaxation moved far from the starting structure.", "The magnetic order is undecided, since the lowest states are too close to rank with confidence. One of them has a net moment of 1.7 μB per formula unit, and the values are for another. Spins are parallel out to 1.18 Å, and opposed in all of the O–O pairs at 4.85 Å and in all at 5.56 Å.", "This is the lowest state found from 11 collinear starts. The list's distances and energies, per O, are from rougher runs with fewer k-points, on the structure relaxed from parallel spins. With the full k-points, and relaxed only where that promised a gain, this state lies 1.3 meV per O below parallel spins. Relaxing this order promised next to no gain, so its structure is the one to which the parallel start relaxed. The list leaves out further states, from +0.7 up.", "The crystal's O₂ or O₃ groups have unpaired electrons, which r²SCAN+rVV10 spreads into a band. The superoxides of K, Rb and Cs are really insulators (Kováčik et al., 2012, arXiv:1206.1423), and this crystal may well be one too."]}}